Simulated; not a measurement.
{"material": "amorphous Zr₀.₆Be₀.₄O₁.₆ on 4H-SiC", "family": "amorphous insulators on GaN and silicon carbide", "design": {"channel": "4H-SiC", "host": "Zr", "guest": "Be", "share": 0.4, "nitrogen": 0}, "what": "one cell of amorphous Zr₀.₆Be₀.₄O₁.₆", "formula": "Be17Zr26O69", "method": "Quenched from the melt with the learned potential PET-MAD, which also gave the vibrations, and relaxed with its cell in r²SCAN (our DFT code). The gap with vibrations is from one snapshot, so its difference from the gap at rest is noisy. A gap is at Γ. It passes over one filled level for every 20 anions, and up to as many empty ones that are spread over fewer than ten atoms. The optical permittivity is from r²SCAN in VASP.", "check_against_measurements": {"summary": "Barriers for holes were compared with 18 photoemission values from three groups, mostly of simple oxides on GaN. A change of insulator within one group's values was 0.63 eV off, against 1.03 eV for predicting no change, but among the metal oxides alone it was hardly better than predicting no change. Barriers for electrons failed the same check (1.6 eV off, no better than no change), and oxynitrides, the interface's own dipole and the other properties are unchecked.", "properties": {"barrier for holes": {"bar": "missed, with an error in a change of 0.63 eV, where 0.5 was allowed and predicting no change gives 1.03", "least_change_taken_as_resolved": "0.65 eV"}}, "failed": {"barrier for electrons": "an error in a change of 1.63 eV, against a bar of 0.50 and 1.60 for predicting no change"}}, "known_limit": "Against 12 measured cases on GaN and SiC, ten of this method's conduction edges were within about 0.8 eV, as often high as low. MgO's was about 3 eV too low, and that of an oxide of Al and Ti 1.5 eV too high. So a change in the barrier for electrons between insulators was no better than predicting none.", "caveats": ["By our own rule, a cell is partly crystallised if its cations' strongest Bragg peak is over half a perfect crystal's. Glassy ones have 0.15 to 0.4 of it, and some lie between.", "The hybrid's gaps of these glasses can miss those of real films by about 2 eV either way. Silica's is 9.9 eV against a measured 8.9 (Afanas'ev and Stesmans, 2000), and MgO's barriers on GaN are 2.3 eV for holes and 0.1 for electrons, against a measured 1.2 and 2.8 (Supardan and colleagues, 2019)."], "quench_ps": 13.8, "partly_crystallised": false, "density_g_cm3": 4.471, "optical_permittivity_zz": 3.857, "gap_ev": {"r2scan": 4.125, "hse06": 5.23, "dielectric_dependent_pbe0": 6.085, "dielectric_dependent_pbe0_with_vibrations": 5.877}, "cations": {"Be": {"anions_around": 3.647, "median_bond_angstrom": 1.602}, "Zr": {"anions_around": 6.423, "median_bond_angstrom": 2.124}}, "largest_force_left_ev_angstrom": 0.038, "structure_from_learned_potential": {"lattice_angstrom": [[11.092, 0.0, 0.0], [0.0, 11.092, 0.0], [0.0, 0.0, 11.092]], "sites_fractional": [["O", 0.138, 0.0734, 0.5028], ["O", 0.9621, 0.1166, 0.6295], ["O", 0.7577, 0.4483, 0.0394], ["O", 0.0362, 0.9819, 0.2597], ["Zr", 0.1785, 0.9412, 0.3649], ["Zr", 0.6984, 0.2728, 0.7215], ["Be", 0.2094, 0.8263, 0.1313], ["Zr", 0.6183, 0.563, 0.0015], ["O", 0.808, 0.8169, 0.0342], ["O", 0.9453, 0.5977, 0.0602], ["O", 0.1451, 0.7888, 0.457], ["Zr", 0.4846, 0.4669, 0.5401], ["O", 0.9057, 0.3891, 0.4244], ["O", 0.3271, 0.3502, 0.1974], ["O", 0.9533, 0.922, 0.4822], ["Zr", 0.8708, 0.0328, 0.7696], ["Be", 0.7978, 0.2811, 0.4049], ["O", 0.4994, 0.4761, 0.8984], ["O", 0.6514, 0.9677, 0.2085], ["Be", 0.8526, 0.5224, 0.8197], ["O", 0.521, 0.4846, 0.3507], ["Be", 0.487, 0.3517, 0.8218], ["O", 0.9917, 0.7446, 0.893], ["Zr", 0.2899, 0.7026, 0.5408], ["O", 0.4908, 0.1396, 0.2968], ["O", 0.7412, 0.011, 0.8994], ["Be", 0.9941, 0.5183, 0.3786], ["O", 0.8202, 0.8401, 0.7502], ["O", 0.7796, 0.6391, 0.8892], ["O", 0.5321, 0.9727, 0.851], ["O", 0.0468, 0.9063, 0.6877], ["O", 0.3303, 0.8354, 0.6545], ["O", 0.3824, 0.1319, 0.6459], ["Be", 0.9599, 0.3109, 0.8004], ["O", 0.7713, 0.4418, 0.7352], ["O", 0.6965, 0.0428, 0.4263], ["O", 0.1621, 0.5041, 0.8291], ["O", 0.1067, 0.5083, 0.2946], ["O", 0.172, 0.4376, 0.0357], ["Zr", 0.1167, 0.627, 0.978], ["Zr", 0.5328, 0.9769, 0.3626], ["Zr", 0.5068, 0.3102, 0.2735], ["O", 0.8961, 0.1701, 0.3938], ["Zr", 0.0182, 0.0479, 0.0822], ["O", 0.7031, 0.3208, 0.2976], ["O", 0.0185, 0.5686, 0.5108], ["O", 0.1985, 0.2847, 0.6161], ["O", 0.3066, 0.5176, 0.5852], ["Zr", 0.1404, 0.8873, 0.8559], ["O", 0.1364, 0.9094, 0.0443], ["Zr", 0.1293, 0.3428, 0.2068], ["Be", 0.9078, 0.4583, 0.027], ["Zr", 0.1345, 0.4926, 0.6551], ["O", 0.4726, 0.6634, 0.5083], ["O", 0.1792, 0.6873, 0.1429], ["O", 0.8755, 0.5856, 0.3273], ["O", 0.6603, 0.5455, 0.5495], ["Zr", 0.8591, 0.9994, 0.3335], ["Be", 0.8831, 0.7033, 0.992], ["O", 0.9465, 0.3822, 0.1521], ["Zr", 0.9984, 0.7608, 0.5779], ["Zr", 0.441, 0.9638, 0.6936], ["O", 0.6209, 0.1292, 0.0487], ["Be", 0.5937, 0.2536, 0.0081], ["O", 0.8154, 0.8155, 0.3025], ["O", 0.2973, 0.6426, 0.3485], ["O", 0.1136, 0.1891, 0.1119], ["Zr", 0.0213, 0.2433, 0.5108], ["O", 0.1566, 0.2662, 0.3768], ["O", 0.5842, 0.7545, 0.7366], ["O", 0.2306, 0.7433, 0.9059], ["Zr", 0.2482, 0.1978, 0.778], ["Be", 0.8823, 0.7205, 0.8003], ["O", 0.9189, 0.6146, 0.7104], ["O", 0.3496, 0.0112, 0.4268], ["Be", 0.8367, 0.7052, 0.3773], ["O", 0.9514, 0.4338, 0.8927], ["O", 0.1496, 0.6774, 0.6587], ["O", 0.5873, 0.7469, 0.0107], ["Zr", 0.6909, 0.7942, 0.1683], ["Be", 0.1867, 0.617, 0.2637], ["Zr", 0.7957, 0.4579, 0.2221], ["Be", 0.7153, 0.1246, 0.5371], ["Be", 0.032, 0.0043, 0.576], ["Be", 0.6149, 0.0777, 0.9151], ["O", 0.5253, 0.3667, 0.6845], ["O", 0.424, 0.3127, 0.4523], ["O", 0.4341, 0.574, 0.1057], ["Zr", 0.6279, 0.738, 0.5721], ["Be", 0.1015, 0.3974, 0.9067], ["O", 0.8473, 0.0693, 0.1541], ["O", 0.3555, 0.303, 0.8759], ["Zr", 0.6761, 0.8396, 0.8754], ["O", 0.0956, 0.2697, 0.8445], ["O", 0.2625, 0.022, 0.8162], ["O", 0.9822, 0.3728, 0.651], ["O", 0.5341, 0.3478, 0.0908], ["Be", 0.7103, 0.0653, 0.1268], ["Zr", 0.3022, 0.183, 0.4841], ["O", 0.7056, 0.0895, 0.6702], ["O", 0.5855, 0.2438, 0.8676], ["O", 0.0003, 0.0199, 0.8986], ["Zr", 0.3654, 0.4204, 0.0309], ["O", 0.5463, 0.9061, 0.5436], ["O", 0.7303, 0.2683, 0.5334], ["Zr", 0.8399, 0.5042, 0.5734], ["Zr", 0.4603, 0.6342, 0.2769], ["O", 0.2787, 0.8835, 0.2345], ["O", 0.5433, 0.7937, 0.3053], ["O", 0.6649, 0.605, 0.1874], ["O", 0.8511, 0.2216, 0.8105], ["O", 0.8174, 0.7105, 0.5169]]}, "structure_after_r2scan": {"lattice_angstrom": [[10.903, 0.332, -0.045], [0.332, 11.096, -0.1], [-0.045, -0.1, 11.153]], "sites_fractional": [["O", 0.1437, 0.0638, 0.4917], ["O", 0.9795, 0.1244, 0.6327], ["O", 0.7514, 0.4566, 0.0319], ["O", 0.0447, 0.9688, 0.2624], ["Zr", 0.1939, 0.9253, 0.3593], ["Zr", 0.7022, 0.2775, 0.7191], ["Be", 0.2238, 0.8054, 0.1285], ["Zr", 0.6039, 0.5742, 0.0013], ["O", 0.8074, 0.8215, 0.0373], ["O", 0.9429, 0.5972, 0.059], ["O", 0.1376, 0.7984, 0.467], ["Zr", 0.4808, 0.4714, 0.5398], ["O", 0.9078, 0.3873, 0.4243], ["O", 0.3251, 0.35, 0.1932], ["O", 0.9399, 0.9301, 0.4988], ["Zr", 0.8852, 0.0339, 0.7636], ["Be", 0.7986, 0.2839, 0.4036], ["O", 0.4917, 0.4798, 0.8987], ["O", 0.627, 0.9662, 0.1983], ["Be", 0.8502, 0.523, 0.8168], ["O", 0.5077, 0.4936, 0.344], ["Be", 0.4864, 0.3551, 0.821], ["O", 0.9947, 0.7441, 0.896], ["Zr", 0.2769, 0.7027, 0.5548], ["O", 0.4673, 0.1507, 0.3246], ["O", 0.7527, 0.0122, 0.89], ["Be", 0.9867, 0.5142, 0.3794], ["O", 0.8369, 0.835, 0.7396], ["O", 0.783, 0.6495, 0.8838], ["O", 0.5386, 0.9845, 0.8541], ["O", 0.0544, 0.9138, 0.6913], ["O", 0.3225, 0.8311, 0.6728], ["O", 0.3866, 0.1209, 0.636], ["Be", 0.9628, 0.3092, 0.7995], ["O", 0.7668, 0.4468, 0.733], ["O", 0.696, 0.0505, 0.4201], ["O", 0.1611, 0.5016, 0.8317], ["O", 0.0983, 0.5001, 0.2936], ["O", 0.1677, 0.4298, 0.034], ["Zr", 0.116, 0.6238, 0.9801], ["Zr", 0.5351, 0.9781, 0.3641], ["Zr", 0.5004, 0.3191, 0.2781], ["O", 0.8983, 0.1685, 0.3961], ["Zr", 0.0179, 0.0361, 0.0839], ["O", 0.7015, 0.3215, 0.2958], ["O", 0.014, 0.5717, 0.509], ["O", 0.2033, 0.2843, 0.6075], ["O", 0.3013, 0.5202, 0.5948], ["Zr", 0.1591, 0.8832, 0.8549], ["O", 0.1547, 0.9038, 0.0495], ["Zr", 0.1286, 0.3366, 0.2021], ["Be", 0.904, 0.4614, 0.0248], ["Zr", 0.1265, 0.4944, 0.6586], ["O", 0.4594, 0.6681, 0.5117], ["O", 0.1735, 0.6763, 0.1489], ["O", 0.8612, 0.5811, 0.3274], ["O", 0.6562, 0.5478, 0.5447], ["Zr", 0.8676, 0.9977, 0.3404], ["Be", 0.8814, 0.7046, 0.9911], ["O", 0.9399, 0.3819, 0.148], ["Zr", 0.9815, 0.7699, 0.5907], ["Zr", 0.4427, 0.9533, 0.7025], ["O", 0.6274, 0.1337, 0.047], ["Be", 0.6012, 0.2598, 0.0087], ["O", 0.8183, 0.8181, 0.3006], ["O", 0.282, 0.6326, 0.361], ["O", 0.1048, 0.1781, 0.1174], ["Zr", 0.0297, 0.2412, 0.509], ["O", 0.1639, 0.2565, 0.3694], ["O", 0.5831, 0.7797, 0.7275], ["O", 0.2395, 0.7312, 0.9155], ["Zr", 0.2586, 0.1976, 0.7698], ["Be", 0.8895, 0.7143, 0.8018], ["O", 0.9226, 0.6048, 0.7118], ["O", 0.3521, 0.9957, 0.4172], ["Be", 0.8315, 0.7065, 0.3757], ["O", 0.949, 0.432, 0.8911], ["O", 0.1355, 0.6818, 0.6694], ["O", 0.5857, 0.7588, 0.0037], ["Zr", 0.689, 0.7946, 0.1677], ["Be", 0.1765, 0.6069, 0.2699], ["Zr", 0.7842, 0.4576, 0.217], ["Be", 0.7191, 0.1319, 0.5311], ["Be", 0.0436, 0.0057, 0.5754], ["Be", 0.6243, 0.087, 0.9111], ["O", 0.523, 0.3706, 0.6853], ["O", 0.4194, 0.3253, 0.4553], ["O", 0.4261, 0.5809, 0.1065], ["Zr", 0.6186, 0.7419, 0.5587], ["Be", 0.1018, 0.3956, 0.9047], ["O", 0.8426, 0.0551, 0.1615], ["O", 0.3593, 0.3033, 0.8737], ["Zr", 0.6842, 0.8455, 0.8718], ["O", 0.1021, 0.2685, 0.8392], ["O", 0.2732, 0.0219, 0.8174], ["O", 0.9814, 0.3726, 0.6489], ["O", 0.5356, 0.3518, 0.0946], ["Be", 0.7044, 0.0585, 0.1304], ["Zr", 0.3151, 0.1787, 0.4694], ["O", 0.7208, 0.095, 0.6622], ["O", 0.5953, 0.2484, 0.868], ["O", 0.0113, 0.0142, 0.9017], ["Zr", 0.3649, 0.4228, 0.029], ["O", 0.545, 0.9154, 0.5419], ["O", 0.728, 0.2762, 0.53], ["Zr", 0.8381, 0.5033, 0.5715], ["Zr", 0.4394, 0.6548, 0.2788], ["O", 0.3089, 0.8375, 0.2358], ["O", 0.5585, 0.7868, 0.3282], ["O", 0.6555, 0.6115, 0.182], ["O", 0.8575, 0.2218, 0.8105], ["O", 0.8082, 0.7156, 0.5138]]}, "run_times": ["r²SCAN and HSE06 on the channel's crystal in our DFT code (8 atoms): 8 s on 16 vCPUs (Intel Xeon).", "melt, quench and vibrations of the glass with PET-MAD, 6 runs (112 atoms): 928 to 2,908 s each on 4 vCPUs (AMD EPYC, Intel Xeon).", "r²SCAN relaxation of the glass in our DFT code, 6 runs (112 atoms): 123 to 518 s each on 16 vCPUs (AMD EPYC, Intel Xeon).", "levels of the glass in our DFT code, once with HSE06 and twice with dielectric-dependent PBE0, 6 runs (112 atoms): 286 to 449 s each on 16 vCPUs (AMD EPYC, Intel Xeon).", "melt and quench of the insulator on the channel with PET-MAD, 10 runs (284 atoms): 678 to 1,928 s each on 16 vCPUs (Intel Xeon).", "r²SCAN relaxation of the stack in our DFT code, 10 runs (380 atoms): 166 to 550 s each on 16 vCPUs (AMD EPYC, Intel Xeon)."]}